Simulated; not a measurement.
{"step": "CH3C(CH3)N* + O* → CH3C(CH2)N* + OH*", "face": "Mo(110)", "about": "Part of a network of reactions for the thermal atomic layer deposition of Mo on itself. The slab was cut from the crystal at rev-vdW-DF2's lattice (a = 3.149 Å), and is 6.7 Å thick, with its lowest 50% of atoms held. In rev-vdW-DF2's tests of this slab with Cl, CO and an adatom, a finer k-mesh than the energies' moved an energy of adsorption by up to 0.03 eV (1.5%), a wider cell (where the site was the same) by 0.02 eV (0.8%), and more held layers by 0.02 eV (0.9%), where the percentages are of those energies' mean size. ", "method": "Plane-wave PAW DFT in our DFT code. rev-vdW-DF2 made the structures and vibrations, from starts that learned potentials proposed, and r²SCAN+rVV10, optB88-vdW and RPBE are single points on those structures. optB88-vdW is close kin to rev-vdW-DF2, so their agreement shows little, and RPBE has no dispersion, so it binds large fragments too weakly. A star marks what is adsorbed. Each fragment is alone in its cell on a clean face, where a film that grows is crowded and rough. Energies are electronic, with no zero-point energy unless they say so. The slab is Mo64, with its lowest 32 atoms held, in a cell of 1.12 nm² by 25 Å, with a dipole correction. Its k-mesh is 2×2 shifted for structures and 3×3 for energies, which are extrapolated from a Gaussian smearing of 0.2 eV. Each energy had a search for lower electronic states. rev-vdW-DF2's also tested for a magnet, and the other methods have spin only where it found one. Wavenumbers are with the slab held still, so by the reduced mass the stretch of a bond to one of its atoms is too low, by up to about half where that atom is much the lighter. Reactants and products are each at their lowest found, and apart, from runs that aren't among those timed here. Atoms count as bonded within 1.22 times the sum of their covalent radii plus 0.1 Å, and hollows of different stacking aren't told apart.", "search": "The learned potential PET-MAD began 18 scans and 40 guesses with the bonds half made, and refined the lowest, which it also tried at 24 other places. Another learned potential climbed from 32 copies of the lowest tops. DFT tried 3 of the lowest paths, and a lower one may exist. Moves between sites and conformers are taken to be faster than the step. One calculator jumped between all these structures, which is the likely cause of any warning on its trajectory's energy.", "known_errors": ["Against 15 barriers of small molecules on Ru, Rh, Ir and NiAl, derived from measurements (three are those of functionals that match molecular beams, one of them RPBE), the mean absolute error was 0.41 eV (46% of the mean size) in rev-vdW-DF2, 0.50 (55%) in r²SCAN+rVV10, 0.35 (39%) in optB88-vdW and 0.16 (18%) in RPBE. On average rev-vdW-DF2 put the 7 from the gas 0.56 eV (77%) too low, the 5 splittings on the surface 0.29 eV (31%) too low and the 3 recombinations 0.28 eV (22%) too high. In rev-vdW-DF2, 29 differences between them of over 0.2 eV (0.87 on average) were 58% off, and 86% had the right sign. So rev-vdW-DF2 missed our pass mark (0.2 eV and 25%, with differences under 50% off and 85% right in sign). RPBE met it. Trends between faces are barely tested. No measured case had a halogen, a precursor or a large ligand, or was on Mo or a silicide.", "A random 162 steps were searched again on PET-MAD alone, about three times as hard and from another seed. In rev-vdW-DF2 its top was over 0.1 eV lower (about 14% of a typical barrier) in 24, and that much higher in 11. Only 10 of the lower ones were converged saddles that lead to the products, and those were at most 0.5 eV lower.", "As a test of the program alone, VASP made r²SCAN+rVV10 single points on the same structures for 1099 steps of smaller fragments without spin. Its barriers differed from our DFT code's by a mean 0.004 eV (0.6% of their mean size), and by at most 0.03."], "outcome": "The top is a saddle that was converged on DFT's forces, with a negative curvature along its mode. DFT relaxations from its two sides gave the structures before and after it. Those could stop at 0.05 eV/Å, so either may be a shelf and no true minimum.", "top_above_the_reactants_eV": {"rev-vdW-DF2": 1.28, "r²SCAN+rVV10": 1.32, "optB88-vdW": 1.36, "RPBE": 1.42, "range": "0.14 eV, 10% of their mean size (0.08 eV without RPBE)"}, "reaction_energy_eV": {"rev-vdW-DF2": 0.46, "r²SCAN+rVV10": 0.41, "optB88-vdW": 0.56, "RPBE": 0.62, "range": "0.21 eV, 41% of their mean size (0.15 eV without RPBE)", "signs": "agree"}, "rates": {"about": "By transition-state theory, at kT/h over the highest in free energy of the top and the two sides, with no tunnelling, diffusion or count of equivalent paths. Where two fragments meet, a constant is per site, and is to be multiplied by both coverages. The adsorbate's atoms vibrate harmonically on a rigid slab, with imaginary modes and those under 50 cm⁻¹ raised to that, which understates the entropy of what is loosely bound.", "°C": [200, 300, 400], "forward": {"rev-vdW-DF2_zero_point_change_to_the_top_eV": -0.12, "rev-vdW-DF2_prefactor_over_the_top_at_300_°C_per_s": "2.6e+12", "log10_rate_constant_per_s": {"rev-vdW-DF2": [0.0, 2.2, 3.7], "r²SCAN+rVV10": [-0.4, 1.9, 3.5], "optB88-vdW": [-0.8, 1.5, 3.2], "RPBE": [-1.4, 1.0, 2.8], "range": [1.4, 1.2, 0.9], "range_without_RPBE": [0.8, 0.7, 0.5]}}, "backward": {"rev-vdW-DF2_zero_point_change_to_the_top_eV": -0.11, "rev-vdW-DF2_prefactor_over_the_top_at_300_°C_per_s": "7.3e+12", "log10_rate_constant_per_s": {"rev-vdW-DF2": [5.2, 6.6, 7.5], "r²SCAN+rVV10": [4.3, 5.8, 6.9], "optB88-vdW": [5.4, 6.7, 7.7], "RPBE": [5.4, 6.8, 7.7], "range": [1.1, 1.0, 0.8], "range_without_RPBE": [1.1, 0.9, 0.8]}}}, "in_rev-vdW-DF2": {"apart": {"CH3C(CH3)N*": "C to 1 Mo; N to 3 Mo", "O*": "O to 3 Mo", "CH3C(CH2)N*": "C to 2 Mo; H to 1 Mo; C to 1 Mo; N to 3 Mo", "OH*": "O to 3 Mo"}, "along_the_path": {"before": {"eV_against_the_top_on_the_structures_mesh": -1.23, "parting_C1–H2_Å": 1.11, "forming_H2–O11_Å": 2.7, "bonded": "C to 1 Mo; N to 3 Mo; O to 3 Mo"}, "top": {"eV_against_the_top_on_the_structures_mesh": 0.0, "parting_C1–H2_Å": 1.51, "forming_H2–O11_Å": 1.14, "bonded": "C to 1 Mo (×2); H to 1 Mo; N to 3 Mo; O to 3 Mo"}, "after": {"eV_against_the_top_on_the_structures_mesh": -0.41, "parting_C1–H2_Å": 3.12, "forming_H2–O11_Å": 0.97, "bonded": "C to 2 Mo; C to 1 Mo; N to 3 Mo; O to 3 Mo"}}, "at_the_top": {"bonds_to_the_slab_Å": {"C1–Mo(s)": [2.48], "H2–Mo(s)": [2.08], "C5–Mo(s)": [2.41], "N10–Mo(s)": [2.07, 2.09, 2.19], "O11–Mo(s)": [2.08, 2.08, 2.32]}, "own_bonds_Å": {"C1–C5": 1.48, "C5–C6": 1.51, "C5–N10": 1.36, "H2–O11": 1.14}, "bader_charge_e": -1.86, "bader_charges_e": {"C1": -0.35, "C5": 0.34, "C6": 0.03, "N10": -1.3, "O11": -1.14}, "work_function_eV": {"clean": 4.84, "with_it": 4.36}, "d_band_centre_of_the_bonded_atoms_when_clean_eV": -0.21, "largest_move_of_a_slab_atom_Å": 0.22, "wavenumbers_cm-1": "922i 111 127 205 214 244 270 315 351 379 436 504 553 572 613 827 923 955 986 1048 1090 1196 1313 1346 1356 1416 1423 1587 2896 2904 2954 2983 3022", "structure_Å": "C1 0.00 0.00 2.49; H2 0.28 -1.40 1.98; H3 0.67 0.88 2.54; H4 0.14 -0.57 3.42; C5 -1.42 0.36 2.26; C6 -2.46 0.04 3.30; H7 -2.28 0.66 4.20; H8 -3.47 0.25 2.93; H9 -2.40 -1.02 3.60; N10 -1.64 1.35 1.34; O11 0.33 -2.38 1.41; Mo(s) 0.80 -0.47 0.19; Mo(s) -2.06 -0.37 0.05; Mo(s) -0.21 2.09 0.02; Mo(s) -3.03 2.21 0.09; Mo(s) 1.72 -3.09 0.04; Mo(s) -1.16 -2.93 0.07"}}, "run_times": ["a search for a fragment's poses with the learned potential PET-MAD (74 atoms): 152 s on 16 vCPUs (AMD EPYC).", "a search for a step's saddles with the learned potential PET-MAD (75 atoms): 1,069 s on 16 vCPUs (AMD EPYC).", "rev-vdW-DF2 search for a saddle and its ends in our DFT code, with the learned potential PET-MAD choosing the steps (75 atoms): 916 s on 16 vCPUs (AMD EPYC).", "rev-vdW-DF2 relaxation of a slab in our DFT code (64 atoms): 29 s on 16 vCPUs (AMD EPYC).", "rev-vdW-DF2 single point on a slab in our DFT code, with a search for lower electronic states, 3 runs (64 to 75 atoms): 20 to 281 s each on 16 vCPUs (AMD EPYC).", "r²SCAN+rVV10 single point on a slab in our DFT code, with a search for lower electronic states, 2 runs (64 to 75 atoms): 166 to 196 s each on 16 vCPUs (AMD EPYC).", "optB88-vdW single point on a slab in our DFT code, with a search for lower electronic states, 2 runs (64 to 75 atoms): 41 to 54 s each on 16 vCPUs (AMD EPYC).", "RPBE single point on a slab in our DFT code, with a search for lower electronic states, 2 runs (64 to 75 atoms): 34 to 45 s each on 16 vCPUs (AMD EPYC).", "searches for saddles and their ends with a learned potential, and not DFT (75 atoms): 13 s on one shared H100.", "rev-vdW-DF2 force constants of an adsorbate by finite differences in our DFT code, 2 runs (75 atoms): 446 to 515 s each on 16 vCPUs (AMD EPYC)."]}